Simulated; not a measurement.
{"conductor": "W (bcc)", "grain_boundary": "asymmetric 35.4° boundary (1 -4 1)/(-11 -4 5) (Σ27)", "guest": "O", "series": ["One O atom in each repeat of the asymmetric 35.4° boundary (1 -4 1)/(-11 -4 5) (Σ27) of W (bcc)"], "method_of_the_energies": "Plane-wave PAW DFT in our DFT code, at 0 K, without vibrations or spin–orbit coupling. The periodic cell has 244 atoms, and two boundaries about 15 Å apart, which an inversion makes alike. r²SCAN relaxed its atoms (to 0.015 eV/Å, on a coarser mesh, and without the program's test for saddles) and its third vector. The energies are single points on a mesh of 16 k-points in the whole zone, in a single layer along the normal, with a Gaussian smearing of 0.15 eV extrapolated to none, and with the search for lower electronic states on. Those in PBEsol and RPBE are on r²SCAN's structures, scaled evenly to each method's own bulk volume. The plane waves fade out smoothly around 540 eV in r²SCAN, 510 eV in PBEsol and 510 eV in RPBE. The segregation energy is the cost of moving the guest to the boundary from the perfect crystal, so a negative one favours the boundary. In the perfect crystal the guest has the lowest of 4 forms that r²SCAN relaxed, in holes that a learned potential proposed or in an atom's place. That cell is fixed, and has 144 sites and 64 k-points. Any of the host's atoms that are gained or lost count at the bulk's energy. The clean boundary has the same cutoffs and k-points.", "method_of_the_resistance": "Landauer transmission at zero bias between two semi-infinite perfect crystals, from plane-wave PAW DFT in our DFT code, in r²SCAN, PBEsol and LAK (the meta-GGA of Lebeda, Aschebrock and Kümmel), all on one structure. The junction's potential comes from a slab of 365 atoms, with about 15 Å or more of each crystal, k-points that span 38 Å or more, a Gaussian smearing of 0.1 eV and no search for lower electronic states. Each crystal's potential comes from a bulk run of its own. The plane waves fade out smoothly around 540 eV in r²SCAN, 510 eV in PBEsol and 570 eV in LAK. The conductance per area, G, is averaged over the electrons' energies at 300 K, with the atoms at rest, and is summed over 42 inequivalent k-points in r²SCAN, on a fixed mesh of 10×8. With G₁ and G₂ the perfect crystals' ballistic conductances, the specific resistance is 1/G − (1/G₁ + 1/G₂)/2, a formula that takes the arriving electrons' directions to be randomised. 1 fΩ m² is 10⁻¹⁵ Ω m². The junction is one boundary of the periodic cell, cut midway to the next on each side, and not relaxed again. The program's second, refined self-consistent run was left out.", "structure_found_by": "The clean boundary is the lowest that r²SCAN relaxed after a search on learned potentials. The learned potential PET-MAD relaxed one O atom in each of 226 of the boundary's holes, which gave 88 unlike sites that lie within 4 Å of its plane and beside a disturbed atom. This series takes that potential's three lowest, and others spread evenly over its ranks. This one was number 1 from the lowest, and r²SCAN relaxed it, with no annealing. The guests repeat with the cell.", "tests": "For three lone O and C atoms at such boundaries in Ru and Cu, finer meshes at the boundary changed the segregation energy by at most 0.025 eV (2.5%). A finer sum over k-points, with 15 Å of each crystal in place of 11, changed the added resistance by at most 3% of itself. Thicker grains weren't tested with a guest. Without one, grains about 1.7 times as thick changed the resistance by 7% in MoSi2, by 4% in Cu and by under 2% in seven other conductors. On 15 ordered grain boundaries in 11 conductors, 25 Å of each crystal in the slab changed the resistance by at most 0.5%. As a second code, SIESTA with TBtrans repeated 21 of our smaller general boundaries and faults in PBEsol, on the same structures and by the same formula. Of those, 9 had guests, and all were drawn at random. Our DFT code's whole resistance differed from SIESTA's by a median 0.9%, and by at most 19%.", "lab_check": "We found no usable measurement of what a known amount of an impurity adds to a boundary's resistance. On elemental metals' clean boundaries this method missed its lab check, as in earlier studies, since real polycrystals resisted up to several times as much. These energies haven't been compared with measurements.", "geometry": {"chosen": "At random, from the boundaries with unlike planes on the two sides that fit a small periodic cell, are turned by over 15° and lie over 10° from a symmetric one, leaving out those near Σ3 to Σ11. It stands for a general boundary, but isn't a draw from a real film's.", "lower grain": {"plane": "(1 -4 1)", "along_x": "[-1 -1 -3]"}, "upper grain": {"plane": "(-11 -4 5)", "along_x": "[-1 -1 -3]"}, "disorientation_deg": 35.4, "that_smallest_equivalent_rotation's_axis_from_the_boundary's_normal_deg": 18, "sigma": 27, "largest_strain_of_either_grain_in_the_plane_percent": 0.0, "r²SCAN_lattice_constants_A": [3.169, 3.169, 3.169]}, "guests_per_nm2": 0.78, "segregation_energy_eV": {"r²SCAN": -3.26, "PBEsol": -3.07, "RPBE": -2.99}, "resistance": {"r²SCAN": {"specific_resistance_fOhm_m2": 1.54, "conductance_per_fOhm_m2": 0.3699, "perfect_crystal's_ballistic_conductance_per_fOhm_m2": {"lower grain": 0.867, "upper grain": 0.846}, "percent_of_channels_reflected": {"lower grain": 57.3, "upper grain": 56.3}, "percent_that_must_reflect_for_want_of_a_channel_at_the_same_wavevector_of_this_cell": {"lower grain": 6.0, "upper grain": 3.0}, "change_in_the_resistance_on_every_other_k_point_percent": 1.7}, "PBEsol": {"specific_resistance_fOhm_m2": 1.44, "conductance_per_fOhm_m2": 0.3996, "perfect_crystal's_ballistic_conductance_per_fOhm_m2": {"lower grain": 0.948, "upper grain": 0.929}, "percent_of_channels_reflected": {"lower grain": 57.8, "upper grain": 57.0}, "percent_that_must_reflect_for_want_of_a_channel_at_the_same_wavevector_of_this_cell": {"lower grain": 6.0, "upper grain": 4.0}, "change_in_the_resistance_on_every_other_k_point_percent": -0.6}, "LAK": {"specific_resistance_fOhm_m2": 1.74, "conductance_per_fOhm_m2": 0.3248, "perfect_crystal's_ballistic_conductance_per_fOhm_m2": {"lower grain": 0.764, "upper grain": 0.735}, "percent_of_channels_reflected": {"lower grain": 57.5, "upper grain": 55.8}, "percent_that_must_reflect_for_want_of_a_channel_at_the_same_wavevector_of_this_cell": {"lower grain": 7.0, "upper grain": 3.0}, "change_in_the_resistance_on_every_other_k_point_percent": 2.1}, "PBEsol+SOC": {"no_result": "It ran out of memory."}}, "its_range_across_methods_as_percent_of_their_mean": 19.5, "resistivity_that_one_such_boundary_across_a_line_every_10_nm_would_add_uOhm_cm": {"r²SCAN": 15.4, "PBEsol": 14.4, "LAK": 17.4}, "the_clean_boundary": {"r²SCAN_energy_J_m2": 2.85, "specific_resistance_fOhm_m2": {"r²SCAN": 1.45, "PBEsol": 1.36, "LAK": 1.66}}, "added_resistance": {"fOhm_m2": {"r²SCAN": 0.083, "PBEsol": 0.072, "LAK": 0.088}, "as_percent_of_the_clean": {"r²SCAN": 5.7, "PBEsol": 5.3, "LAK": 5.3}, "agreement": "Every method has the resistance rise.", "fOhm_m2_on_every_other_k_point": {"r²SCAN": 0.091, "PBEsol": 0.079, "LAK": 0.1}}, "the_boundary": {"about": "In r²SCAN, against the perfect crystal with as many atoms. An atom is disturbed if its dozen or so nearest neighbours lie, as a root mean square, over 0.27 Å from their places on either side. Those counts, the distances and the holes are of the host's atoms alone. A guest's neighbours reach to 1.25 times its shortest bond to another element, allowing for the atoms' sizes.", "guests": [{"height_over_the_boundary's_plane_A": -1.2, "neighbours_A": [["W", 1.98], ["W", 2.06], ["W", 2.08], ["W", 2.09]], "Voronoi_volume_A3": 12.0, "Bader_charge_e": -1.29}], "the_guest_in_the_bulk": {"sort": "an added atom", "neighbours_A": [["W", 1.95], ["W", 1.95], ["W", 1.96], ["W", 1.96]], "Voronoi_volume_A3": 10.2, "Bader_charge_e": -1.31}, "farthest_that_a_host_atom_moved_A": 0.36, "with_the_guests": {"repeat's_area_A2": 127.8, "excess_volume_A3_per_A2": 0.33, "disturbed_atoms_per_nm2": 40.7, "thickness_of_their_layer_A": 7.8, "change_in_pairs_within_3.83_A_per_nm2": {"W–W": -11.7}, "shortest_distances_A": {"W–W": {"here": 2.53, "in_the_bulk": 2.74}}, "roomiest_hole's_distance_to_its_atoms_A": {"here": 2.18, "in_the_bulk": 1.77}}, "clean": {"repeat's_area_A2": 127.8, "excess_volume_A3_per_A2": 0.29, "disturbed_atoms_per_nm2": 37.6, "thickness_of_their_layer_A": 6.4, "change_in_pairs_within_3.83_A_per_nm2": {"W–W": -9.4}, "shortest_distances_A": {"W–W": {"here": 2.55, "in_the_bulk": 2.74}}, "roomiest_hole's_distance_to_its_atoms_A": {"here": 2.11, "in_the_bulk": 1.77}}}, "structure": {"repeat_in_the_plane_A": [[10.5103, 0.0, 0.0], [0.4777, 12.1613, 0.0]], "lower_crystal": {"fills_the_heights_below_A": -0.373, "vectors_A": [[-1.911, -4.0538, 0.0], [5.2552, 0.0, 0.0], [-2.8664, -1.126, 0.7469]], "atoms_A": [["W", 5.494, 6.081, 0.0]]}, "atoms_between_A": [["W", 7.412, 10.138, -0.018], ["W", 2.149, 10.137, -0.015], ["W", 5.494, 6.081, 0.0], ["W", 0.239, 6.081, 0.0], ["W", 8.839, 2.024, 0.015], ["W", 3.576, 2.023, 0.018], ["W", 9.799, 9.011, 0.728], ["W", 4.542, 9.008, 0.728], ["W", 7.883, 4.954, 0.758], ["W", 5.969, 0.904, 0.761], ["W", 2.624, 4.95, 0.766], ["W", 0.711, 0.903, 0.768], ["W", 6.935, 7.886, 1.471], ["W", 1.68, 7.885, 1.473], ["W", 3.574, 11.941, 1.48], ["W", 8.834, 11.936, 1.492], ["W", 5.011, 3.827, 1.512], ["W", 10.268, 3.825, 1.515], ["W", 5.964, 10.821, 2.22], ["W", 0.709, 10.825, 2.226], ["W", 9.321, 6.749, 2.229], ["W", 4.064, 6.749, 2.232], ["W", 7.4, 2.71, 2.258], ["W", 2.141, 2.703, 2.27], ["W", 8.363, 9.692, 2.951], ["W", 3.101, 9.69, 2.952], ["W", 6.442, 5.622, 2.991], ["W", 1.189, 5.618, 3.0], ["W", 4.521, 1.585, 3.001], ["W", 9.778, 1.581, 3.014], ["W", 5.512, 8.544, 3.688], ["W", 10.769, 8.554, 3.695], ["W", 6.934, 0.476, 3.745], ["W", 1.665, 0.464, 3.767], ["W", 8.827, 4.491, 3.77], ["W", 3.564, 4.481, 3.782], ["W", 4.544, 11.495, 4.409], ["W", 7.89, 7.409, 4.433], ["W", 2.639, 7.409, 4.439], ["W", 9.772, 11.511, 4.499], ["W", 5.953, 3.392, 4.506], ["W", 0.702, 3.371, 4.534], ["W", 6.93, 10.414, 5.167], ["W", 1.684, 10.412, 5.171], ["W", 10.282, 6.287, 5.227], ["W", 5.023, 6.29, 5.227], ["W", 8.319, 2.27, 5.279], ["W", 3.034, 2.239, 5.285], ["W", 9.352, 9.188, 5.816], ["W", 4.095, 9.212, 5.819], ["W", 5.5, 1.224, 5.932], ["W", 7.409, 5.194, 6.005], ["W", 2.153, 5.188, 6.016], ["W", 0.111, 1.174, 6.051], ["W", 6.499, 8.116, 6.635], ["W", 1.247, 8.114, 6.64], ["W", 9.77, 4.036, 6.817], ["W", 4.532, 4.05, 6.819], ["O", 3.935, 0.844, 7.223], ["W", 5.297, 11.13, 7.309], ["W", 10.553, 11.114, 7.376], ["W", 8.859, 6.988, 7.437], ["W", 3.605, 6.994, 7.443], ["W", 6.878, 2.96, 7.532], ["W", 1.533, 2.994, 7.539], ["W", 7.617, 0.478, 7.603], ["W", 7.962, 10.064, 7.779], ["W", 2.082, 0.474, 7.806], ["W", 2.678, 10.057, 7.814], ["W", 6.019, 5.94, 8.235], ["W", 0.764, 5.958, 8.244], ["W", 5.178, 8.823, 8.738], ["W", 10.423, 8.812, 8.744], ["W", 9.862, 1.445, 8.945], ["W", 3.087, 4.488, 8.96], ["W", 8.353, 4.507, 8.974], ["W", 4.702, 1.411, 9.082], ["W", 6.541, 11.199, 9.656], ["W", 1.25, 11.151, 9.736], ["W", 7.801, 8.723, 9.94], ["W", 2.559, 8.697, 9.949], ["W", 0.299, 4.143, 10.162], ["W", 5.574, 4.135, 10.17], ["W", 4.129, 6.559, 10.223], ["W", 9.362, 6.588, 10.23], ["W", 1.759, 1.855, 10.312], ["W", 7.058, 1.866, 10.313], ["W", 8.941, 11.671, 10.602], ["W", 3.684, 11.665, 10.636], ["W", 5.025, 9.373, 11.234], ["W", 10.279, 9.368, 11.245], ["W", 6.461, 7.006, 11.337], ["W", 1.202, 6.995, 11.337], ["W", 2.656, 4.71, 11.576], ["W", 7.913, 4.717, 11.581], ["W", 4.105, 2.398, 11.624], ["W", 9.366, 2.398, 11.626], ["W", 5.543, 0.101, 11.994], ["W", 0.281, 0.107, 12.01], ["W", 7.448, 9.917, 12.338], ["W", 2.195, 9.898, 12.354], ["W", 3.59, 7.557, 12.646], ["W", 8.842, 7.564, 12.65], ["W", 5.058, 5.22, 12.79], ["W", 10.31, 5.222, 12.792], ["W", 1.238, 2.904, 12.949], ["W", 6.492, 2.903, 12.956], ["W", 7.933, 0.602, 13.178], ["W", 2.681, 0.597, 13.185], ["W", 4.577, 10.443, 13.568], ["W", 9.829, 10.445, 13.573], ["W", 6.001, 8.09, 13.848], ["W", 0.746, 8.089, 13.852], ["W", 2.179, 5.759, 14.057], ["W", 7.432, 5.761, 14.058], ["W", 8.879, 3.433, 14.222], ["W", 3.62, 3.432, 14.226], ["W", 5.057, 1.124, 14.453], ["W", 10.313, 1.125, 14.46], ["W", 6.969, 10.952, 14.778], ["W", 1.713, 10.952, 14.781], ["W", 8.39, 8.628, 15.091], ["W", 3.137, 8.623, 15.092], ["W", 4.573, 6.297, 15.306], ["W", 9.828, 6.298, 15.307]], "upper_crystal": {"fills_the_heights_above_A": 15.395, "vectors_A": [[-5.2552, 0.0, 0.0], [-0.4777, -12.1613, 0.0], [1.4332, -2.3272, 0.249]], "atoms_A": [["W", 6.006, 3.969, 15.519]]}}, "run_times": ["relaxations of the guest in the boundary's holes, on the learned potential PET-MAD (244 atoms): 1,123 s on 32 vCPUs (AMD EPYC).", "r²SCAN relaxation of the boundary with its guest, in our DFT code (244 atoms): 691 s on 32 vCPUs (Intel Xeon).", "r²SCAN single points of the grains' perfect crystals, in our DFT code, 2 runs (1 atoms): 8 to 42 s each on 16 vCPUs (AMD EPYC).", "r²SCAN relaxation of the clean boundary, in our DFT code (242 atoms): 199 s on 32 vCPUs (AMD EPYC 9755).", "relaxations of the guest in the perfect crystal's holes, on the learned potential PET-MAD (145 atoms): 71 s on 32 vCPUs (AMD EPYC).", "r²SCAN relaxation of the guest in the perfect crystal, in our DFT code, 4 runs (144 to 145 atoms): 389 to 1,197 s each on 16 vCPUs (AMD EPYC, AMD EPYC 9755, Intel Xeon 6975P-C).", "r²SCAN single point of the perfect supercell, in our DFT code (144 atoms): 247 s on 16 vCPUs (Intel Xeon).", "r²SCAN single point of the guest in the perfect crystal, in our DFT code (145 atoms): 95 s on one H100.", "r²SCAN single point of the perfect supercell, in our DFT code (144 atoms): 69 s on one H100.", "PBEsol relaxation of the bulk, in our DFT code (1 atoms): 9 s on one H200.", "PBEsol single point of the guest in the perfect crystal, in our DFT code (145 atoms): 57 s on one H100.", "PBEsol single point of the perfect supercell, in our DFT code (144 atoms): 40 s on one H100.", "RPBE relaxation of the bulk, in our DFT code (1 atoms): 7 s on one H200.", "RPBE single point of the guest in the perfect crystal, in our DFT code (145 atoms): 58 s on one H100.", "RPBE single point of the perfect supercell, in our DFT code (144 atoms): 38 s on one H100.", "r²SCAN single point of the bicrystal with its guests, in our DFT code (244 atoms): 109 s on one H100.", "PBEsol single point of the bicrystal with its guests, in our DFT code (244 atoms): 83 s on one H100.", "PBEsol single points of the grains' perfect crystals, in our DFT code (1 atoms): 43 s on 16 vCPUs (Intel Xeon).", "RPBE single point of the bicrystal with its guests, in our DFT code (244 atoms): 72 s on one H100.", "RPBE single points of the grains' perfect crystals, in our DFT code (1 atoms): 60 s on 16 vCPUs (AMD EPYC).", "r²SCAN single point of the bicrystal, in our DFT code (242 atoms): 110 s on one H100.", "PBEsol single point of the bicrystal, in our DFT code (242 atoms): 1,644 s on 32 vCPUs (AMD EPYC).", "RPBE single point of the bicrystal, in our DFT code (242 atoms): 2,799 s on 32 vCPUs (Intel Xeon).", "r²SCAN transmission in our DFT code, 2 runs (364 to 365 atoms): 568 to 671 s each on one H100.", "PBEsol transmission in our DFT code, 2 runs (364 to 365 atoms): 334 to 360 s each on one H100.", "LAK transmission in our DFT code, 2 runs (364 to 365 atoms): 682 to 704 s each on one H100.", "transmission in our DFT code, with no result as it ran out of memory, 4 runs: 114 to 417 s each on one H100.", "PBEsol+SOC transmission in our DFT code, in which at least one calculation stopped for want of memory, 4 runs: 412 to 751 s each on 32 vCPUs (AMD EPYC, Intel Xeon).", "r²SCAN relaxation of the boundary with its guests taken out again, in our DFT code (242 atoms): 897 s on 32 vCPUs (Intel Xeon)."]}